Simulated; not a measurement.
{"formula": "LaSc2Te4", "space_group": "Cmcm", "property": "orbital make-up of the electronic states", "method": {"name": "r²SCAN+rVV10, with Löwdin's projections of the states", "program": "our DFT code", "known_error": "In our tests on 61 crystals, our DFT code and VASP agreed within 0.05 eV on a centre and 1 point on a share nine times in ten, but another choice of orbitals often changes a share by 10 to 60% of itself, and typically moves a centre by 0.1 eV, or by 0.3 for an early metal's d and 0.7 for a metal's p."}, "notes": ["Our DFT code projects the states on free atoms' orbitals, made orthogonal by Löwdin's method, and our own script averages over energy, so counts and shares are approximate.", "A shell's centre is the mean energy of the middle 80% of its filled states, over all its element's atoms, and its marks are the means around their 10% and 90% points. Its count includes its share of the bonds, so a formally empty shell has one too.", "Energies are from the Fermi level, and states are counted down to −12 eV, or −17 for La 5d, Sc 3d, Te 5s and Te 5p. A shell may have gaps between its marks, so its centre is a mean and needn't be a level. Weight in a distant band can pull a mark far out, and the centre too.", "Densities of states are of both spins, and are converged to about 5%, except beside narrow peaks and in dips. Those at the Fermi level are averaged over about 0.1 eV, so beside a steep edge they take in its tail.", "The rest of the states lies in shells that aren't named, such as most elements' outer s, or in no orbital, as between the atoms. Most metals' empty p shells aren't projected on, so their neighbours' counts and shares take in part of that weight.", "The d shells of La and Sc are wide enough to take in part of the neighbours' states, so their weight in the filled states and at the Fermi level can be too high.", "The f shell of La is empty in the free atom, so its count is mixed in from other states, and its weight in the filled states and at the Fermi level depends much on the projection.", "These states are calculated without spin–orbit coupling, which would split Te 5p."], "structure": {"cell": {"a": 4.253, "b": 13.707, "c": 14.364}, "sites": [["La", "4c", 0, 0.1206, 0.25], ["Sc", "8f", 0, 0.371, 0.063], ["Te", "4a", 0, 0, 0], ["Te", "4c", 0, 0.4459, 0.25], ["Te", "8f", 0, 0.2694, 0.6153]], "relaxed_in": "r²SCAN+rVV10", "starting_structure": "a calculated one from the Alexandria database"}, "values": {"filled_shells": {"La 5d": {"electrons_per_atom": 1.9, "centre_eV": null, "lower_mark_eV": null, "upper_mark_eV": -1.9}, "La 4f": {"electrons_per_atom": 0.2, "centre_eV": -2.49, "lower_mark_eV": -4.4, "upper_mark_eV": -0.2}, "Sc 3d": {"electrons_per_atom": 1.8, "centre_eV": -3.29, "lower_mark_eV": null, "upper_mark_eV": -0.3}, "Te 5s": {"electrons_per_atom": 1.7, "centre_eV": -12.19, "lower_mark_eV": -12.8, "upper_mark_eV": -11.6}, "Te 5p": {"electrons_per_atom": 4.6, "centre_eV": -3.82, "lower_mark_eV": -5.4, "upper_mark_eV": -2.4}}, "states_at_the_fermi_level_per_eV_per_atom": 0.47, "mean_states_per_eV_per_atom_in_ranges_from_the_fermi_level": {"−1.5 to 0 eV": 0.098, "−0.3 to 0 eV": 0.24, "0 to 0.3 eV": 0.75, "0 to 1.5 eV": 2.69}, "shares_at_the_fermi_level_percent": {"Sc 3d": 70, "La 5d": 10, "La 4f": 6, "Te 5p": 6, "the rest": 7}, "states_at_the_fermi_level_per_eV_per_atom_of_its_element": {"La 5d": 0.33, "La 4f": 0.21, "Sc 3d": 1.14, "Te 5s": 0.003, "Te 5p": 0.048}}, "ground_state": {"method": "r²SCAN+rVV10", "program": "our DFT code", "energy_above_hull_meV_per_atom": 33, "magnetic_order": "none"}, "notes_on_the_results": {"notes": ["Part of La 5d lies far down, among the s bands, which pull its lower mark down to −10.3 eV, and can pull its centre too, which comes out at −4.17 eV, so neither is given as a value.", "Part of Sc 3d lies far down, among the s bands, which pull its lower mark down to −7.7 eV, so that isn't given as a value.", "Within 1.5 eV of the Fermi level the density of states, per eV and atom and averaged over about 0.1 eV, is highest (7.18) at +1.20 eV. It stays above half of that from +0.98 to +1.38 eV. Within 1.5 eV of the Fermi level it is lowest (0.002) at −1.25 eV."]}, "run_times": {"this_property": ["Our DFT code, r²SCAN+rVV10 single point with density of states (14 atoms, 243 k-points, 1,280-point k-mesh for the density of states): 91 s on 16 vCPUs (AMD EPYC)."]}}